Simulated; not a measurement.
{"step": "Si–H → bare Si + H on a nearby anion", "site": "a dangling bond on Si, backed by three Si (a centre of the Pb family)", "place": "0.9 Å into the Si from interface 1, Si(001) under Si₄O₅N₂", "stack": "Si₄O₅N₂ on Si(001)", "series": ["H that leaves one passivated site, to end on a nearby anion (at H119, a dangling bond on Si, backed by three Si (a centre of the Pb family)) in a stack of Si₄O₅N₂ on Si(001), by the charge", "the step X–H → bare X + H on a nearby anion (X is the site's own atom), at the dangling bonds in a stack of Si₄O₅N₂ on Si(001)"], "model": "The clean cell has 236 atoms and is 11.5 × 11.5 Å in the plane. It repeats 18 Å of Si and 11 Å of amorphous Si₄O₅N₂, with no vacuum. In the plane the Si has r²SCAN's lattice constant (a = 5.444 Å). The film is one small, fully bonded network of about 2.4 g/cm³, which stands in for the glass. The channel's atoms with one, two and three bonds to O or N number 4, 4 and 1 at interface 1, and 4, 5 and 3 at interface 2. The cell is one of 48 networks that were annealed by switching bonds under a model of springs, with six H atoms on chosen sorts of site. The learned potential PET-MAD relaxed the lowest, and r²SCAN chose among eight for a low energy, a clean gap, a small field in the channel and a usual density. The cell was aged until 47 anneals and pushes with PET-MAD proposed nothing that r²SCAN put 0.01 eV lower. r²SCAN then relaxed its atoms and its period. A real interface has many local structures, and this is only one.", "method": "Plane-wave PAW DFT in our DFT code, with waves that fade out about a cutoff of 510 eV and end at 561, the one k-point (¼, ¼, ¼) and 0.01 eV of Gaussian smearing. A model of springs sketched routes for this step, with its possible partners and the sides from which they meet. A learned potential followed those, and proposed 3 routes. The meta-GGA r²SCAN took a single point at each one's top, and relaxed the ends of each, with all atoms free in a fixed lattice. It ran a climbing-image nudged elastic band of five inner images on 1 of them. The screened hybrid HSE06 then relaxed that route's ends and band again. The values in the double range-separated hybrid HISS are single points on HSE06's structures. The values in the GGA RPBE are single points on r²SCAN's structures. The periodic images of each stage's fitted dipole are removed by this study's own model of layered dielectrics. Every functional's start, top and end were solved with a search for lower electronic states. This is one step at one site of one model, and another mechanism can be lower. The energies have no vibrations, tunnelling or temperature.", "known_errors": "Against 10 measured activation energies of H₂'s reaction with dangling bonds and of the H's loss, with zero-point terms, HSE06 was 0.35 eV off on average (16% of their size). That missed our marks, but beat predicting no change between like cases. The others' mean misses were: HISS 0.36 eV (17%), r²SCAN 0.39 eV (18%). At the Si and Ge of a channel, its barriers counted from H₂ in the gas were on average 0.33 eV too low (21%), and its energies to free an H atom 0.48 eV too high (18%). Some of the measured barriers count from H₂ dissolved in the oxide, which could move that first error by 0.1 eV (6%) either way. Those are all in Si, SiGe, SiC or SiO₂, and no other material's, passivant's or step's energy was checked. In 162 cases drawn at random, a wider search from another seed found a top over 0.1 eV lower in r²SCAN for 11, by up to 1.05 eV (65% of its barrier). In 124 cases, VASP's r²SCAN barrier on the same structures differed by 0.01 eV on average (0.9%).", "notes": ["In HSE06 the step between the relaxed ends differs from its name, as Si118–O185 also forms.", "The two paths differ in whether Si118–O185 changes, so some of the functionals' spread may come from that."], "conventions": "The reaction energy is the end's less the start's. Each is this route's own local minimum, with the reactants or the products side by side, and their lowest form can lie well under it. Atoms keep their numbers in the clean stack, but for added ones and the site's own H, which follow those, and z runs across the layers. Each near atom is given in one periodic image, so a bond may cross the cell's edge. An IAO charge is an atom's charge in our DFT code's intrinsic atomic orbitals.", "bonds_in_HSE06": {"broken": ["Si112–H237", "Si118–N134"], "formed": ["Si118–O185", "N134–H237"]}, "barrier_eV": {"HSE06": 2.0, "HISS": 2.19, "r²SCAN": 1.98, "RPBE": 1.87}, "reverse_barrier_eV": {"HSE06": 0.89, "HISS": 1.05, "r²SCAN": 0.67, "RPBE": 0.49}, "reaction_energy_eV": {"HSE06": 1.11, "HISS": 1.14, "r²SCAN": 1.31, "RPBE": 1.38}, "agreement_of_the_functionals": {"spread_of_the_barrier": "0.32 eV, or 16% of HSE06's barrier", "all_give_the_reaction_energy_one_sign": true}, "paths": {"HSE06": {"distance_along_it_angstrom": [0.0, 1.53, 2.26, 3.28, 3.82, 5.01, 5.86], "uncorrected_energy_eV": [0.0, 2.0, 1.56, 1.29, 1.26, 1.18, 1.12], "lengths_angstrom": {"Si112–H237": [1.5, 1.86, 2.36, 2.5, 2.63, 2.76, 3.44], "Si118–N134": [1.83, 2.04, 2.54, 3.35, 3.54, 3.53, 3.56], "Si118–O185": [3.18, 3.15, 3.3, 3.24, 3.04, 2.13, 1.99], "N134–H237": [3.02, 1.34, 1.03, 1.02, 1.02, 1.02, 1.01]}}, "r²SCAN": {"distance_along_it_angstrom": [0.0, 0.84, 1.59, 2.14, 2.79, 3.34, 4.01], "uncorrected_energy_eV": [0.0, 0.55, 1.98, 1.65, 1.44, 1.33, 1.31], "lengths_angstrom": {"Si112–H237": [1.5, 1.51, 1.88, 2.34, 2.45, 2.53, 2.65], "Si118–N134": [1.83, 1.9, 2.07, 2.41, 3.03, 3.34, 3.57], "N134–H237": [3.0, 2.21, 1.33, 1.04, 1.03, 1.02, 1.02]}}}, "hydrogen's_vibrations_in_r²SCAN": {"moving_atoms_with_all_others_held": ["H237"], "harmonic_modes_per_cm": {"start": [597, 690, 2100], "top": ["1311i", 1064, 1290], "end": [374, 1238, 3260]}, "zero_point_energy_to_add_eV": {"barrier": {"H": -0.064, "D": -0.045}, "reverse_barrier": {"H": -0.156, "D": -0.11}, "reaction_energy": {"H": 0.092, "D": 0.065}}}, "rates": {"about": "Estimates as (kT/h) exp(−barrier/kT), with any zero-point term above, and with no entropy or tunnelling. They are for atoms that already lie as at that end, so the supply of a reactant isn't in them. A barrier under 0.15 eV has none, nor has a path with no top between its ends, or an end that is held or that lies over a dip. The isotope ratio is from the harmonic partition functions of the modes above. An error of 0.1 eV is a factor of 18 at 125 °C, and of 6 at 400 °C.", "forward at 125 °C": {"log10_per_second": {"HSE06": -11.6, "HISS": -14.0, "r²SCAN": -11.3, "RPBE": -9.9}, "spread_in_decades": 4.1, "rate_over_that_with_D_for_every_moving_H": 2.0}, "forward at 400 °C": {"log10_per_second": {"HSE06": -1.3, "HISS": -2.8, "r²SCAN": -1.2, "RPBE": -0.4}, "spread_in_decades": 2.4, "rate_over_that_with_D_for_every_moving_H": 1.7}, "reverse at 125 °C": {"log10_per_second": {"HSE06": 3.6, "HISS": 1.6, "r²SCAN": 6.4, "RPBE": 8.7}, "spread_in_decades": 7.1, "rate_over_that_with_D_for_every_moving_H": 4.4}, "reverse at 400 °C": {"log10_per_second": {"HSE06": 7.7, "HISS": 6.5, "r²SCAN": 9.3, "RPBE": 10.6}, "spread_in_decades": 4.1, "rate_over_that_with_D_for_every_moving_H": 2.5}}, "electrons_in_HSE06": {"gap of Si, eV": 1.13, "start": {"iao_charges": {"H237": -0.1, "Si112": -0.01, "N134": -1.11}}, "top": {"iao_charges": {"H237": 0.19, "Si112": -0.33, "N134": -1.01}, "localised orbitals over the valence edge of Si": [{"eV": -0.36, "spin": "both", "filling": 1.0, "largest_shares": {"Si112": 0.17, "H237": 0.1, "N134": 0.07, "Si118": 0.04}}]}, "end": {"iao_charges": {"H237": 0.31, "Si112": -0.37, "N134": -1.08}, "localised orbitals over the valence edge of Si": [{"eV": -0.13, "spin": "both", "filling": 1.0, "largest_shares": {"Si112": 0.36, "Si118": 0.09}}]}}, "ends_in_HSE06": {"start": [{"atom": "H237", "bonds_angstrom": {"Si112": 1.5}}, {"atom": "Si112", "bonds_angstrom": {"H237": 1.5, "Si103": 2.318, "Si104": 2.342, "Si118": 2.35}, "bond_angles_degrees": [96.1, 97.5, 99.8, 114.5, 117.6, 122.4]}, {"atom": "N134", "bonds_angstrom": {"Si157": 1.735, "Si180": 1.784, "Si118": 1.831}, "bond_angles_degrees": [111.6, 122.1, 124.9]}], "end": [{"atom": "H237", "bonds_angstrom": {"N134": 1.014}}, {"atom": "Si112", "bonds_angstrom": {"Si118": 2.27, "Si103": 2.318, "Si104": 2.342}, "bond_angles_degrees": [107.8, 108.4, 114.1]}, {"atom": "N134", "bonds_angstrom": {"H237": 1.014, "Si157": 1.663, "Si180": 1.721}, "bond_angles_degrees": [108.0, 110.2, 141.3]}]}, "near_atoms_in_HSE06_angstrom": {"start": {"H237": [0.51, 0.11, -1.33], "N134": [-0.18, -0.09, 1.6], "Si112": [0.53, -1.39, -1.32], "Si118": [0.62, -1.63, 1.02], "Si180": [0.7, 1.46, 1.69], "O222": [0.76, 2.13, 0.21], "Si157": [-1.9, -0.26, 1.7], "O213": [-2.53, -0.47, 0.2], "Si109": [0.49, 2.79, -1.28], "N139": [2.34, -1.68, 1.27], "N132": [2.26, 0.94, 2.23], "Si103": [-1.4, -1.81, -2.53], "Si100": [-1.48, 2.04, -2.51], "O185": [-2.15, -1.59, 2.57], "N129": [-0.03, -3.14, 1.7], "O202": [-2.62, 0.9, 2.57], "O191": [0.1, 2.72, 2.63], "Si104": [2.51, -1.68, -2.53], "Si93": [-1.4, 0.13, -3.9], "Si105": [2.39, 2.23, -2.6], "H148": [1.68, -1.06, 3.75], "O231": [-1.64, 3.88, 1.13], "Si115": [-3.7, 2.28, -1.59], "Si176": [-0.78, 4.13, 2.48], "N136": [-3.48, 3.85, -0.92]}, "top, those over 0.1 Å from the start": {"H237": [0.0, 0.0, 0.0], "N134": [-0.2, 0.0, 1.32], "Si112": [0.49, -1.21, -1.32], "Si118": [0.67, -1.8, 0.9], "O222": [0.84, 2.24, 0.21], "O185": [-2.01, -1.56, 2.54]}, "end, those over 0.1 Å from the start": {"H237": [-1.12, 1.52, 0.23], "N134": [-0.84, 1.1, 1.11], "Si112": [0.52, -1.11, -1.26], "Si118": [0.66, -2.11, 0.77], "Si180": [0.67, 1.78, 1.57], "O222": [1.08, 2.56, 0.2], "Si157": [-1.88, -0.14, 1.5], "O213": [-2.73, -0.57, 0.21], "Si109": [0.63, 2.84, -1.37], "N139": [2.31, -1.88, 1.21], "N132": [1.95, 0.76, 2.12], "Si103": [-1.33, -1.74, -2.51], "O185": [-0.81, -1.39, 1.9], "N129": [0.17, -3.53, 1.67], "O202": [-2.78, 0.12, 2.82], "O191": [0.29, 2.88, 2.76], "Si105": [2.48, 2.21, -2.68], "H148": [1.57, -1.21, 3.72], "O231": [-1.57, 3.94, 1.22], "Si176": [-0.72, 4.17, 2.59], "N136": [-3.38, 3.9, -0.88]}}, "run_times": ["r²SCAN relaxation in our DFT code (236 atoms): 60 s on 16 vCPUs (AMD EPYC).", "r²SCAN single point with a search for lower states in our DFT code, 4 runs (236 atoms): 93 to 413 s each on 16 vCPUs (AMD EPYC, Intel Xeon).", "sketches of the reaction's routes from a model of springs: 3 s on 2 vCPUs (AMD EPYC).", "searches for saddles and their ends with a learned potential, and not DFT (236 atoms): 5 s on one shared H100.", "r²SCAN single point in our DFT code, 3 runs (236 atoms): 29 to 40 s each on 16 vCPUs (AMD EPYC, Intel Xeon).", "r²SCAN relaxation of a reaction's end in our DFT code, 6 runs (236 atoms): 51 to 481 s each on 16 vCPUs (AMD EPYC, Intel Xeon).", "r²SCAN elastic band in our DFT code (236 atoms): 1,230 s on 16 vCPUs (Intel Xeon).", "HSE06 relaxation in our DFT code (236 atoms): 245 s on 16 vCPUs (AMD EPYC).", "HSE06 single point with a search for lower states in our DFT code (236 atoms): 29 s on one H200.", "HSE06 relaxation of a reaction's end in our DFT code, 2 runs (236 atoms): 261 to 951 s each on 16 vCPUs (Intel Xeon 6975P-C).", "HSE06 elastic band in our DFT code (236 atoms): 93 s on one H100.", "HSE06 single point with a search for lower states in our DFT code, 3 runs (236 atoms): 781 to 1,382 s each on 32 vCPUs (AMD EPYC 9755, Intel Xeon).", "HISS single point with a search for lower states in our DFT code, 3 runs (236 atoms): 605 to 1,015 s each on 32 vCPUs (AMD EPYC, AMD EPYC 9755, Intel Xeon).", "HISS single point with a search for lower states in our DFT code (236 atoms): 48 s on one H200.", "RPBE single point with a search for lower states in our DFT code, 4 runs (236 atoms): 56 to 438 s each on 16 vCPUs (AMD EPYC, Intel Xeon).", "r²SCAN displacements of hydrogen in our DFT code, 3 runs (236 atoms): 240 to 488 s each on 16 vCPUs (Intel Xeon)."]}